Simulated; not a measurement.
{"formula": "Ga8BiAs7", "space_group": "F-43m", "property": "relaxed structure and formation energy", "method": {"name": "r²SCAN", "program": "dft", "known_error": "On compounds other than oxides and halides in our tests, it missed measured formation enthalpies by 0.06 eV per atom and volumes by 1.6% on average. Its competing phases and elements may have used one too. Put on one zero, their energies agreed within 0.13 meV per atom in nine of ten, but about one magnetic run in fifty ended in another state."}, "notes": ["A learned potential took the relaxation's first steps, and DFT finished it. No distortion of lower symmetry was looked for, except any that an order of spins or orbitals brings, so the crystal may be unstable against one.", "The hull is built from a list of measured and predicted phases of these elements, in the same method. Most of those were relaxed by a learned potential and then loosely by DFT, which in a few left the potential's cell as it was.", "Without spin–orbit coupling, which lowers free atoms of Tl, Pb, Bi and Po, the cohesive energy is too high.", "A label such as Ga1 counts that element's sites, in the structure's order.", "Our list of phases has no other structure of this formula, so none was compared.", "Without spin–orbit coupling, the gap in r²SCAN of a compound of Pb, Bi or Po can be far wider than the real one, as it is in PbTe and Bi₂Te₃.", "With spin–orbit coupling a gap in r²SCAN is usually too narrow, so it needn't be nearer the real one than the gap without."], "caution": "Some of these results are doubtful; see the notes after them.", "values": {"formation_energy_eV_per_atom": -0.363, "energy_above_hull_meV_per_atom": 37, "cohesive_energy_eV_per_atom": 3.18, "band_gap_eV": 0.22, "density_g_per_cm3": 5.63, "volume_Å3_per_atom": 23.81, "magnetic_order": "none", "formation_energy_with_spin_orbit_eV_per_atom": -0.359, "band_gap_with_spin_orbit_eV": 0.0, "states_at_fermi_level_with_spin_orbit_per_eV_per_atom": 0.004, "dimensions_of_bonding": 3, "is_polar": false, "nearest_neighbours_Å": {"Ga–As": 2.45, "Ga–Bi": 2.61}, "neighbours": {"Ga1": "3 As at 2.45 Å and 1 Bi at 2.61 Å [GaAs₃Bi tetrahedron]", "Ga2": "4 As (1 at 2.48 and 3 at 2.49 Å) [GaAs₄ tetrahedron]", "Bi": "4 Ga at 2.61 Å [tetrahedron]", "As1": "4 Ga at 2.48 Å", "As2": "4 Ga (2 at 2.45 and 2 at 2.49 Å)"}, "shortest_distances_of_other_pairs_Å": {"Ga–Ga": 3.87}, "lowest_mixture_of_other_formulas": [{"formula": "GaAs", "space_group": "F-43m", "share_of_atoms": 0.875, "formation_energy_eV_per_atom": -0.454, "structure_is_from": "the Materials Project"}, {"formula": "GaBi", "space_group": "F-43m", "share_of_atoms": 0.125, "formation_energy_eV_per_atom": -0.025, "structure_is_from": "the Materials Project"}], "energy_above_that_mixture_meV_per_atom": 37}, "structure": {"cell": {"a": 11.507}, "sites": [["Ga", "16e", 0.1312, 0.1312, 0.1312], ["Ga", "16e", 0.6246, 0.6246, 0.6246], ["Bi", "4a", 0, 0, 0], ["As", "4b", 0.5, 0.5, 0.5], ["As", "24g", 0.0001, 0.25, 0.25]], "relaxed_in": "r²SCAN", "before_relaxation": {"source": "an ordered model of a disordered alloy, made by putting other elements into a structure from the Materials Project or the Crystallography Open Database and relaxing it with the learned potential PET-OMat", "space_group": "F-43m", "cell": {"a": 11.693}, "sites": [["Ga", "16e", 0.1316, 0.1316, 0.1316], ["Ga", "16e", 0.6244, 0.6244, 0.6244], ["Bi", "4a", 0, 0, 0], ["As", "4b", 0.5, 0.5, 0.5], ["As", "24g", 0.0003, 0.25, 0.25]]}}, "notes_on_the_results": {"notes": ["The values with spin–orbit coupling rest on a further run, with no atom moved. All the others leave it out. The states at the Fermi level that it has with the coupling are averaged over about 0.1 eV, and the mesh of k-points doesn't resolve so few.", "Through its 3 As, Ga1 shares corners with 9 Ga (Ga–As–Ga 104 to 111°). Through its 4 As, Ga2 shares corners with 12 Ga (Ga–As–Ga 109 to 111°). That count leaves out Bi.", "The formation energy is relative to α-Ga, rhombohedral Bi and black As (not its usual form).", "No moments survive from a start with parallel spins.", "Whether the band gap is direct is left open, since the calculated cell is nearly 8 copies of a smaller one, whose bands it folds together.", "With spin–orbit coupling it has no gap, as the valence and conduction bands touch."]}, "run_times": {"relaxation_and_ground_state": ["The learned potential PET-MAD, first guess at the structure, which DFT may not use (16 atoms): 14 s on 4 vCPUs (AMD EPYC).", "r²SCAN single point, 5 runs (16 atoms): from 6 s (3×3×3 k-mesh, light settings) to 13 s (3×3×3 k-mesh, spin-polarised) on 4 vCPUs (AMD EPYC), summing to 46 s.", "r²SCAN relaxation (16 atoms, 4×4×4 k-mesh, 4 steps): 20 s on 4 vCPUs (AMD EPYC).", "r²SCAN single point with band energies, 3 runs (16 atoms, 4×4×4 k-mesh): from 10 s (bands at 2 k-points) to 27 s (bands at 32 k-points) on 4 vCPUs (AMD EPYC), summing to 47 s.", "r²SCAN+SOC single point with band energies (16 atoms, 3×3×3 k-mesh, bands at 7 k-points): 11 s on 16 vCPUs (AMD EPYC).", "r²SCAN+SOC single point with density of states (16 atoms, 4×4×4 k-mesh, 8×8×8 k-mesh for the density of states): 2.1 min on 16 vCPUs (AMD EPYC).", "Together these used 44 vCPU-minutes."]}}